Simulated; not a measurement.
{"formula": "Rb2Na2BaBi2", "space_group": "R-3m", "property": "effective masses", "method": {"name": "r²SCAN+rVV10 without spin–orbit coupling or phonons, as the bare bands' conductivity masses, averaged over each edge's carriers at 300 K", "program": "The DFT code and BoltzTraP2 26.3.1", "known_error": "In our tests on two lead chalcogenides, of whose gaps spin–orbit coupling takes much, masses without it were about four times the measured ones or more."}, "notes": ["A carrier's mass is the harmonic mean over directions.", "The distance to the next band is the least at one k-point, among the states within 0.1 eV of the edge.", "Spin–orbit coupling splits a degenerate valence top, and can make the holes' density-of-states mass lighter.", "Coordinates of k are in the reciprocal axes of the conventional cell.", "The remaining notes are on the crystal's structure and ground state.", "The ground state's two gaps alone don't show whether spin–orbit coupling has inverted the bands.", "Without spin–orbit coupling, the gap in r²SCAN+rVV10 of a compound of Pb, Bi or Po can be far wider than the real one, as it is in PbTe and Bi₂Te₃.", "With spin–orbit coupling a gap in r²SCAN+rVV10 is usually too narrow, unless the bands are inverted, so it needn't be nearer the real one than the gap without."], "caution": "Some of these results are doubtful; see the notes after them.", "values": {"electron_mass_mₑ": 0.11, "electron_density_of_states_mass_mₑ": 0.1, "effective_density_of_conduction_states_at_300_K_per_cm3": 8e+17, "conduction_bottom_at": "Γ", "distance_to_the_next_conduction_band_eV": 1.51, "hole_mass_mₑ": 0.94, "hole_masses_by_direction_mₑ": {"in the ab plane": 0.78, "along c": 1.6}, "hole_density_of_states_mass_mₑ": 1.8, "effective_density_of_valence_states_at_300_K_per_cm3": 6.3e+19, "valence_top_at": "zone-boundary point k = (0, 0, 1.5)", "distance_to_the_next_valence_band_eV": 0.0}, "structure": {"cell": {"a": 5.588, "c": 30.134}, "sites": [["Rb", "6c", 0, 0, 0.1336], ["Na", "6c", 0, 0, 0.3887], ["Ba", "3a", 0, 0, 0], ["Bi", "6c", 0, 0, 0.2668]], "relaxed_in": "r²SCAN+rVV10", "starting_structure": "a calculated one from the Alexandria database"}, "ground_state": {"method": "r²SCAN+rVV10", "program": "dft", "energy_above_hull_meV_per_atom": 24, "magnetic_order": "none"}, "notes_on_the_results": {"notes": ["Spin–orbit coupling, which is left out, takes much of HSE06's gap, so the real masses may be far from these, and even several times lighter.", "Two bands meet at the valence top, to within 5 meV.", "Spin–orbit coupling may invert these bands, which would make these masses false."]}, "run_times": {"this_property": ["r²SCAN+rVV10 single point with band energies (7 atoms, 100 k-points, bands at 32 k-points): 11 s on 4 vCPUs (Intel Xeon).", "r²SCAN+rVV10 single point with band energies, 5 runs (7 atoms, 100 k-points): from 5 s (bands at 251 k-points) to 11 s (bands at 145 k-points) on 16 vCPUs, summing to 37 s.", "BoltzTraP2, band interpolation and Boltzmann transport (7 atoms, 4 bands, 655 irreducible k-points): 21 s on 4 vCPUs (AMD EPYC).", "Together these used 12 vCPU-minutes."]}}